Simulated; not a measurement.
{"formula": "Au5In4Sn", "space_group": "I4/m", "property": "relaxed structure and formation energy", "method": {"name": "r²SCAN", "program": "dft", "known_error": "On alloys and other crystals with few anions or none in our tests, it missed measured formation enthalpies by 0.05 eV per atom and volumes by 1.5% on average. Its competing phases and elements may have used any of our builds. Put on one zero, their energies agreed within 0.13 meV per atom in nine of ten, but about one magnetic run in fifty ended in another state."}, "notes": ["A learned potential took the relaxation's first steps, and DFT finished it. No distortion of lower symmetry was looked for, except any that an order of spins or orbitals brings, so the crystal may be unstable against one.", "The values with spin–orbit coupling rest on a further run, with no atom moved. All the others leave it out.", "The hull is built from a list of measured and predicted phases of these elements, in the same method. Most of those were relaxed by a learned potential and then loosely by DFT, which in a few left the potential's cell as it was.", "In our tests the cohesive energies of 22 transition metals missed by 0.4 eV per atom on average, and a compound carries its elements' errors in proportion.", "The states at the Fermi level are averaged over about 0.1 eV.", "A label such as Au1 counts that element's sites, in the structure's order.", "The formation energy is relative to fcc Au, tetragonal In and grey Sn.", "Our list of phases has no other structure of this formula, so none was compared.", "r²SCAN puts grey tin, the reference for Sn, about 0.1 eV per atom too far below white tin, the metal (against the real difference in Mehl et al., arXiv:2010.07168). So a metal's formation energy can be about 0.1 eV too high for each Sn atom, as our fit to measured intermetallics also finds, with a wide scatter. That changes its energy above the hull only where elemental Sn is a competing phase."], "values": {"formation_energy_eV_per_atom": -0.191, "energy_above_hull_meV_per_atom": 63, "cohesive_energy_eV_per_atom": 3.19, "band_gap_eV": 0.0, "states_at_fermi_level_per_eV_per_atom": 0.35, "unenhanced_sommerfeld_coefficient_mJ_per_K2_per_mol_of_atoms": 0.82, "density_g_per_cm3": 11.31, "volume_Å3_per_atom": 22.95, "magnetic_order": "none", "formation_energy_with_spin_orbit_eV_per_atom": -0.185, "band_gap_with_spin_orbit_eV": 0.0, "states_at_fermi_level_with_spin_orbit_per_eV_per_atom": 0.35, "dimensions_of_bonding": 3, "is_polar": false, "nearest_neighbours_Å": {"Au–In": 2.82, "Au–Sn": 2.83}, "neighbours": {"Au1": "2 Sn at 2.84 Å and 4 In at 2.86 Å", "Au2": "5 In (1 at 2.82, 3 at 2.84 and 1 at 2.85 Å) and 1 Sn at 2.83 Å", "In": "6 Au at 2.82 to 2.86 Å [octahedron]", "Sn": "6 Au (4 at 2.83 and 2 at 2.84 Å) [octahedron]"}, "shortest_distances_of_other_pairs_Å": {"In–In": 3.95, "Au–Au": 3.98}, "lowest_mixture_of_other_formulas": [{"formula": "AuIn", "space_group": "Cmcm", "share_of_atoms": 0.6, "formation_energy_eV_per_atom": -0.28, "structure_is_from": "our own calculations"}, {"formula": "Au2InSn", "space_group": "P2_1/m", "share_of_atoms": 0.4, "formation_energy_eV_per_atom": -0.214, "structure_is_from": "Alexandria"}], "energy_above_that_mixture_meV_per_atom": 63}, "structure": {"cell": {"a": 8.984, "c": 5.685}, "sites": [["Au", "2a", 0, 0, 0], ["Au", "8h", 0.2022, 0.3974, 0], ["In", "8h", 0.0972, 0.6971, 0], ["Sn", "2b", 0, 0, 0.5]], "relaxed_in": "r²SCAN", "before_relaxation": {"source": "a calculated one from the Alexandria database", "space_group": "I4/m", "cell": {"a": 9.091, "c": 5.76}, "sites": [["Au", "2a", 0, 0, 0], ["Au", "8h", 0.2019, 0.3979, 0], ["In", "8h", 0.0975, 0.6975, 0], ["Sn", "2b", 0, 0, 0.5]]}}, "notes_on_the_results": {"notes": ["No lower state came from starting with parallel spins."]}, "run_times": {"relaxation_and_ground_state": ["The learned potential PET-MAD, first guess at the structure, which DFT may not use (10 atoms): 19 s on 4 vCPUs (AMD EPYC).", "r²SCAN single point, 5 runs (10 atoms): from 11 s (45 k-points, spin-polarised) to 17 s (160 k-points, spin-polarised, light settings) on 4 vCPUs, summing to 73 s.", "r²SCAN relaxation, 2 runs (10 atoms): 10 s (180 k-points, 5 steps) and 15 s (384 k-points, 4 steps) on 16 vCPUs (AMD EPYC).", "r²SCAN single point with band energies (10 atoms, 180 k-points, bands at 191 k-points): 16 s on 16 vCPUs (AMD EPYC).", "r²SCAN single point with density of states (10 atoms, 5×5×5 k-mesh, 10×10×10 k-mesh for the density of states): 9 s on 16 vCPUs (AMD EPYC).", "r²SCAN+SOC single point with density of states (10 atoms, 5×5×5 k-mesh, 10×10×10 k-mesh for the density of states): 31 s on 16 vCPUs (AMD EPYC).", "Together these used 28 vCPU-minutes."]}}